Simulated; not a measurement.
{"formula": "CuInZrSe3", "space_group": "Cmcm", "property": "point defect", "of": {"defect": "Sn on In's site"}, "method": {"name": "r²SCAN supercell at one k-point, searched from several starting structures in PBEsol, corrected for its size, and set against HSE06's band edges", "program": "VASP 6.6.1, with our DFT code for the band edges and the permittivity, and pydefect 0.10.1 for the correction"}, "notes": ["Only the nearest neighbours are listed, so longer bonds may be left out.", "The remaining notes are on the crystal's structure and ground state.", "r²SCAN puts Cu's and Ag's filled d levels too high, so such a compound's gap is typically 0.6 to 1.1 eV too narrow, and can close."], "caution": "Some of these results are doubtful; see the notes after them.", "structure": {"cell": {"a": 3.845, "b": 14.425, "c": 10.137}, "sites": [["Cu", "4c", 0, 0.4647, 0.25], ["In", "4c", 0, 0.749, 0.25], ["Zr", "4a", 0, 0, 0], ["Se", "4c", 0, 0.0691, 0.25], ["Se", "8f", 0, 0.3716, 0.0532]], "relaxed_in": "r²SCAN", "starting_structure": "a calculated one from the Alexandria database"}, "values": {"host_band_gap_eV": 0.79, "stable_charges": [1, 0], "transition_levels": [{"charges": "+1/0", "above_valence_band_eV": 0.79, "below_conduction_band_eV": 0.0, "kind": "shallow donor"}], "formation_energy_with_fermi_level_at_valence_band_top_eV": {"+1": -0.08, "0": 0.7}, "formation_energy_with_fermi_level_in_mid_gap_eV": 0.31, "growth_for_these_energies": {"favours_the_defect": "most", "chemical_potentials_from_elements_at_0_K_eV": {"Sn": -0.08, "In": -0.49}, "in_equilibrium_with": ["the phases into which the crystal would decompose, in its place", "elemental Cu", "solid InSe from the Materials Project", "solid CuInSe₂ from the Materials Project", "solid In₄SnSe₄ from the Materials Project"]}}, "ground_state": {"method": "r²SCAN", "program": "our DFT code", "energy_above_hull_meV_per_atom": 51, "magnetic_order": "none"}, "notes_on_the_results": {"notes": ["Charges from +1 to −1 were calculated, in a supercell of 60 atoms whose images lie 10.1 Å apart. There, at one mean-value k-point, away from Γ, VASP relaxed ten defect structures with PBEsol, and then, with r²SCAN, the best at each charge that the defect held. A relaxation stops, often at its first step in the second functional, once it is predicted to gain under 4 meV more in the first or 8 meV in the second, and that gain is counted. One that runs out of steps may have up to 50 meV left. The size correction (after Kumagai and Oba) uses a static permittivity of 40 to 75 by axis, from our DFT code's perturbation theory with r²SCAN. That functional gives this crystal a direct gap of only 0.44 eV, so the permittivity is a rough one, from a coarse k-mesh that avoids the points of high symmetry.", "Aligned by the mean electrostatic potential, HSE06's valence-band top lies 0.23 eV below r²SCAN's, and its conduction-band bottom 0.11 eV above r²SCAN's, whose gap is 0.44 eV with the supercell's settings. Unless it is said below, a deep level stays put while those edges move, so its depth changes by that edge's shift.", "The level (+1/0) is shallow: no deeper state of its electron was found by a search that began in PBEsol, and a hydrogen-like model with a calculated band mass of 0.51 free-electron masses binds it by under 0.01 eV.", "At a charge of +1, it has 4 Se at 2.94 to 2.98 Å, 2 Cu at 3.05 Å and 2 In at 3.99 Å, where In had 8 Se at 3.23 to 3.53 Å, 2 Cu at 3.66 Å and 2 In at 3.84 Å (of which 4 Se are now 3.69 to 3.89 Å away), and lies 0.6 Å off the site.", "These energies put the crystal 51 meV per atom above its competing phases of other formulas, so it is taken as level with them, which narrows the chemical potentials' range or fixes them.", "At a charge of −1 the extra electrons spread widely from each of the search's usual starting structures that settled in PBEsol, whose conduction band lies too low. So four distorted starting structures were relaxed again at a k-point where that band lies 0.36 eV higher. None gave a settled structure with those electrons localised in the gap. A DX centre isn't ruled out.", "With the Fermi level less than 0.08 eV above the valence-band top its energy is below zero, so it would form until it had pushed the Fermi level back. No growth is in equilibrium with so unstable a crystal. Its own atoms' chemical potentials are on average 0.05 eV higher than those that are used, and one element's may be many times that, which would shift the formation energies, but not the levels."], "on_the_method": {"known_error": "Twenty donors' levels were 0.15 eV from measured ones on average, but the seven deeper than 0.1 eV were 0.4 off and the worst 1.4; formation energies were 0.5 eV off for Schottky and Frenkel pairs, nearly all in halides, and a like calculation of neutral oxygen vacancies was 0.8 eV off."}}, "run_times": {"this_property": ["Our DFT code, r²SCAN single point, 2 runs (12 atoms): 12 s (48 k-points) and 21 s (144 k-points) on 4 vCPUs (AMD EPYC).", "Our DFT code, HSE06 single point with band energies (12 atoms, 81 k-points, bands at 4 k-points): 4.2 min on 16 vCPUs (AMD EPYC).", "Our DFT code, HSE06 single point (12 atoms, 81 k-points): 1.8 min on 16 vCPUs (AMD EPYC).", "Our DFT code, r²SCAN single point with band energies (12 atoms, 80 k-points, bands at 4 k-points): 17 s on 4 vCPUs (AMD EPYC).", "Our DFT code, r²SCAN DFPT permittivity and Born charges with their ground state (12 atoms, 48 k-points): 4.4 min on 16 vCPUs (AMD EPYC).", "Our DFT code, r²SCAN DFPT Γ-point phonons with their ground state (12 atoms, 48 k-points): 22 min on 16 vCPUs (AMD EPYC).", "pydefect, finite-size charge corrections, 9 runs: 2 to 3 s each on 4 vCPUs (AMD EPYC), summing to 21 s.", "Its runs, timed or not, include those on the perfect crystal, and any on an element, but not those behind its hull of competing phases."]}}